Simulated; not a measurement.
{"formula": "SrScPt2Zn2", "space_group": "P-3m1", "property": "orbital make-up of the electronic states", "method": {"name": "r²SCAN, with Löwdin's projections of the states", "program": "our DFT code", "known_error": "In our tests on 61 crystals, our DFT code and VASP agreed within 0.05 eV on a centre and 1 point on a share nine times in ten, but another choice of orbitals often changes a share by 10 to 60% of itself, and typically moves a centre by 0.1 eV, or by 0.3 for an early metal's d and 0.7 for a metal's p."}, "notes": ["Our DFT code projects the states on free atoms' orbitals, made orthogonal by Löwdin's method, and our own script averages over energy, so counts and shares are approximate.", "A shell's centre is the mean energy of the middle 80% of its filled states, over all its element's atoms, and its marks are the means around their 10% and 90% points. Its count includes its share of the bonds, so a formally empty shell has one too.", "In our tests against measurement (in arXiv:1505.05245 and arXiv:2007.11150), r²SCAN put the d states of Zn and Cd 1.6 to 3.2 eV too high.", "Energies are from the Fermi level, and states are counted down to −12 eV, or −17 for Sc 3d and Zn 3d. A shell may have gaps between its marks, so its centre is a mean and needn't be a level. Weight in a distant band can pull a mark far out, and the centre too.", "Densities of states are of both spins, and are converged to about 5%, except beside narrow peaks and in dips. Those at the Fermi level are averaged over about 0.1 eV, so beside a steep edge they take in its tail.", "The empty d shell of Sr is projected on for the shares, and not for the counts.", "The d shells of Sr and Sc are wide enough to take in part of the neighbours' states, so their weight in the filled states and at the Fermi level can be too high.", "These states are calculated without spin–orbit coupling, which would split Pt 5d."], "caution": "Some of these results are doubtful; see the notes after them.", "values": {"filled_shells": {"Sc 3d": {"electrons_per_atom": 1.9, "centre_eV": -2.69, "lower_mark_eV": -5.9, "upper_mark_eV": -0.2}, "Pt 5d": {"electrons_per_atom": 9.3, "centre_eV": -3.27, "lower_mark_eV": -4.9, "upper_mark_eV": -2.3}, "Zn 3d": {"electrons_per_atom": 10.0, "centre_eV": -7.42, "lower_mark_eV": -7.6, "upper_mark_eV": -7.0}}, "states_at_the_fermi_level_per_eV_per_atom": 0.69, "mean_states_per_eV_per_atom_in_ranges_from_the_fermi_level": {"−1.5 to 0 eV": 0.34, "−0.3 to 0 eV": 0.51, "0 to 0.3 eV": 0.7, "0 to 1.5 eV": 0.58}, "shares_at_the_fermi_level_percent": {"Sc 3d": 33, "Sr 4d": 16, "Pt 5d": 9, "the rest": 42}, "states_at_the_fermi_level_per_eV_per_atom_of_its_element": {"Sr 4d": 0.67, "Sc 3d": 1.37, "Pt 5d": 0.18, "Zn 3d": 0.008}}, "structure": {"cell": {"a": 4.384, "c": 7.398}, "sites": [["Sr", "1a", 0, 0, 0], ["Sc", "1b", 0, 0, 0.5], ["Pt", "2d", "1/3", "2/3", 0.3135], ["Zn", "2d", "1/3", "2/3", 0.6935]], "relaxed_in": "r²SCAN", "starting_structure": "a calculated one from the Alexandria database"}, "ground_state": {"method": "r²SCAN", "program": "our DFT code", "energy_above_hull_meV_per_atom": 30, "magnetic_order": "none"}, "notes_on_the_results": {"notes": ["Within 1.5 eV of the Fermi level the density of states, per eV and atom and averaged over about 0.1 eV, is highest (0.77) at +0.65 eV. It stays above half of that from −0.23 to +1.23 eV. Within 1.5 eV of the Fermi level it is lowest (0.22) at −0.90 eV.", "The rest of the states lies in shells that aren't named, such as most elements' outer s, or in no orbital, as between the atoms. At the Fermi level it is so large that the named shells are a poor description. Most metals' empty p shells aren't projected on, so their neighbours' counts and shares take in part of that weight."]}, "run_times": {"this_property": ["Our DFT code, r²SCAN single point with density of states, 2 runs (6 atoms, 405 k-points, 2,601-point k-mesh for the density of states): 13 to 14 s each on 16 vCPUs (AMD EPYC).", "Of these, the runs added for the analysis of the shells (methods run: r²SCAN) used 3.5 vCPU-minutes.", "Of these, the runs added for the analysis of the Fermi level (methods run: r²SCAN) used 3.7 vCPU-minutes.", "A calculation may also rest on runs that weren't added for it."]}}